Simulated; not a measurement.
{"material": "amorphous Be₀.₆Mg₀.₄O₀.₇₃N₀.₁₈ on monolayer MoS₂", "family": "amorphous insulators on monolayer channels", "design": {"channel": "MoS2", "host": "Be", "guest": "Mg", "share": 0.4, "nitrogen": 0.2}, "what": "one cell of amorphous Be₀.₆Mg₀.₄O₀.₇₃N₀.₁₈", "formula": "Be46Mg31N14O56", "method": "Quenched from the melt with the learned potential PET-MAD, which also gave the vibrations, and relaxed with its cell in r²SCAN (our DFT code). The gap with vibrations is from one snapshot, so its difference from the gap at rest is noisy. A gap is at Γ. It passes over one filled level for every 20 anions, and up to as many empty ones that are spread over fewer than ten atoms. The optical permittivity is from r²SCAN in VASP.", "check_against_measurements": {"summary": "This method failed its check, against 20 barriers for holes by photoemission on MoS₂ and WS₂ of one or more layers. A change of insulator was 1.31 eV off (root mean square), where 0.5 was allowed and predicting no change gives 1.28. The values were 1.0 eV off, and the worst, one each of TiO₂ and ZnO, 2.5 eV. Three changes of channel on silica were 0.95 eV off, against 0.57. Six conduction edges by internal photoemission were from 0.4 eV too low to 1.4 eV too high. These figures are from before hydrogen was tethered to the anions in the melt. The channel's gap, which the barrier for electrons subtracts, is unchecked, as are the density, the permittivity and the bonds.", "properties": {}}, "caveats": ["By our own rule, a cell is partly crystallised if its cations' strongest Bragg peak is over half a perfect crystal's. Glassy ones have 0.15 to 0.4 of it, and some lie between.", "The hybrid's gaps of these glasses can miss those of real films by about 2 eV either way. Silica's is 9.9 eV against a measured 8.9 (Afanas'ev and Stesmans, 2000)."], "quench_ps": 15.0, "partly_crystallised": false, "density_g_cm3": 2.601, "optical_permittivity_zz": 3.068, "gap_ev": {"r2scan": 3.618, "hse06": 4.481, "dielectric_dependent_pbe0": 5.861, "dielectric_dependent_pbe0_with_vibrations": 5.483}, "cations": {"Be": {"anions_around": 3.37, "median_bond_angstrom": 1.613}, "Mg": {"anions_around": 4.645, "median_bond_angstrom": 2.045}}, "largest_force_left_ev_angstrom": 0.02, "structure_from_learned_potential": {"lattice_angstrom": [[11.309, 0.0, 0.0], [0.0, 11.309, 0.0], [0.0, 0.0, 11.309]], "sites_fractional": [["Be", 0.5481, 0.4199, 0.296], ["Mg", 0.9534, 0.5722, 0.6087], ["O", 0.3094, 0.0839, 0.0518], ["O", 0.4503, 0.2769, 1.0], ["O", 0.5196, 0.7694, 0.6542], ["O", 0.5086, 0.0316, 0.2012], ["O", 0.3276, 0.638, 0.5207], ["O", 0.2139, 0.5867, 0.3354], ["Be", 0.4535, 0.1036, 0.7663], ["Mg", 0.3826, 0.7321, 0.9772], ["O", 0.1548, 0.6312, 0.9775], ["Be", 0.7315, 0.7675, 0.141], ["O", 0.2255, 0.3173, 0.4205], ["Mg", 0.6073, 0.1327, 0.2949], ["O", 0.2595, 0.8486, 0.952], ["O", 0.9233, 0.4898, 0.7624], ["O", 0.2802, 0.4329, 0.6522], ["Mg", 0.8793, 0.4866, 0.24], ["Be", 0.1982, 0.9273, 0.3903], ["Be", 0.887, 0.7275, 0.3064], ["Mg", 0.3226, 0.5315, 0.2083], ["O", 0.0558, 0.8337, 0.0745], ["Mg", 0.8953, 0.9335, 0.5014], ["O", 0.635, 0.671, 0.424], ["Be", 0.3163, 0.8135, 0.2872], ["O", 0.781, 0.6247, 0.613], ["O", 0.7338, 0.3215, 0.7967], ["N", 0.2267, 0.8385, 0.6556], ["Be", 0.3556, 0.9499, 0.966], ["Mg", 0.6641, 0.0323, 0.6149], ["Be", 0.1249, 0.1904, 0.797], ["Be", 0.4646, 0.1396, 0.5157], ["Be", 0.0012, 0.0933, 0.9491], ["N", 0.4886, 0.9005, 0.0051], ["Be", 0.7344, 0.6027, 0.4924], ["Be", 0.7505, 0.7278, 0.9062], ["O", 0.4164, 0.4362, 0.3269], ["N", 0.6374, 0.3115, 0.3275], ["O", 0.9847, 0.9471, 0.6565], ["N", 0.2385, 0.2595, 0.8714], ["Mg", 0.8017, 0.1979, 0.4827], ["Be", 0.7462, 0.387, 0.4224], ["O", 0.6204, 0.8256, 0.2149], ["O", 0.8687, 0.3233, 0.3695], ["Be", 0.2785, 0.7655, 0.5494], ["Mg", 0.8084, 0.0679, 0.0651], ["Be", 0.1268, 0.3745, 0.1789], ["Be", 0.3731, 0.5128, 0.716], ["Be", 0.541, 0.9108, 0.1389], ["Mg", 0.6972, 0.7771, 0.6615], ["O", 0.0574, 0.4266, 0.9316], ["Mg", 0.9162, 0.8808, 0.8099], ["O", 0.8859, 0.7206, 0.9443], ["O", 0.9915, 0.2458, 0.7807], ["Be", 0.6725, 0.4404, 0.1195], ["Be", 0.9001, 0.098, 0.3132], ["O", 0.12, 0.0702, 0.8843], ["Be", 0.2493, 0.1164, 0.9235], ["Be", 0.0326, 0.1521, 0.1659], ["Be", 0.0883, 0.8729, 0.5963], ["O", 0.2301, 0.9013, 0.2303], ["Be", 0.1375, 0.778, 0.969], ["O", 0.0756, 0.4627, 0.5491], ["Be", 0.8968, 0.9201, 0.2273], ["Mg", 0.3154, 0.2565, 0.1098], ["N", 0.2009, 0.0705, 0.4057], ["Mg", 0.6062, 0.2893, 0.9106], ["O", 0.7944, 0.1442, 0.6591], ["O", 0.5012, 0.5194, 0.6559], ["Mg", 0.753, 0.4923, 0.7379], ["N", 0.3684, 0.5812, 0.8441], ["O", 0.6775, 0.6135, 0.8368], ["N", 0.0474, 0.4924, 0.19], ["Mg", 0.1883, 0.9279, 0.8073], ["Be", 0.059, 0.044, 0.3856], ["Be", 0.1207, 0.5126, 0.057], ["Be", 0.7385, 0.2713, 0.6713], ["Be", 0.6499, 0.5801, 0.966], ["O", 0.0719, 0.7919, 0.8315], ["O", 0.7298, 0.8951, 0.5396], ["Mg", 0.4193, 0.4683, 0.9871], ["Be", 0.2388, 0.09, 0.5449], ["O", 0.3468, 0.0332, 0.8382], ["Mg", 0.0023, 0.6065, 0.8754], ["O", 0.0015, 0.6739, 0.352], ["Mg", 0.5323, 0.6752, 0.1785], ["Be", 0.3681, 0.3124, 0.3751], ["Mg", 0.2494, 0.4784, 0.4745], ["Be", 0.0453, 0.751, 0.4542], ["O", 0.2831, 0.8215, 0.4222], ["O", 0.164, 0.1527, 0.6501], ["Mg", 0.4979, 0.0992, 0.0366], ["O", 0.6635, 0.117, 0.965], ["O", 0.5968, 0.1137, 0.4724], ["Mg", 0.6805, 0.8363, 0.3815], ["Be", 0.0882, 0.5856, 0.2865], ["Be", 0.3089, 0.6716, 0.3876], ["Mg", 0.2979, 0.263, 0.6812], ["O", 0.0373, 0.7254, 0.5879], ["O", 0.7821, 0.5196, 0.3975], ["O", 0.0708, 0.8872, 0.4474], ["Mg", 0.9882, 0.1216, 0.6349], ["O", 0.6724, 0.6957, 0.034], ["Be", 0.1299, 0.7319, 0.7128], ["Mg", 0.8281, 0.1724, 0.8368], ["O", 0.3501, 0.2117, 0.274], ["Mg", 0.6219, 0.95, 0.8842], ["Be", 0.7683, 0.2837, 0.2563], ["O", 0.6068, 0.4557, 0.998], ["Be", 0.8923, 0.3027, 0.0738], ["N", 0.4658, 0.2476, 0.7662], ["O", 0.1131, 0.2438, 0.235], ["O", 0.5492, 0.0098, 0.7364], ["Be", 0.3818, 0.2643, 0.8779], ["Mg", 0.0438, 0.3274, 0.4225], ["O", 0.1428, 0.5923, 0.7486], ["O", 0.414, 0.6057, 0.0838], ["O", 0.3732, 0.0685, 0.5823], ["N", 0.9584, 0.1868, 0.0498], ["Mg", 0.5193, 0.6454, 0.7739], ["Be", 0.1759, 0.3577, 0.9551], ["N", 0.6927, 0.3354, 0.5551], ["Be", 0.2181, 0.2027, 0.3382], ["O", 0.8297, 0.8774, 0.1139], ["Mg", 0.4981, 0.6448, 0.5325], ["Be", 0.1028, 0.918, 0.1715], ["Be", 0.9263, 0.8073, 0.04], ["N", 0.9448, 0.1057, 0.4496], ["N", 0.7909, 0.3671, 0.136], ["O", 0.7798, 0.1268, 0.2499], ["Mg", 0.3316, 0.0463, 0.228], ["N", 0.0056, 0.0189, 0.2351], ["O", 0.6141, 0.5226, 0.2251], ["O", 0.7394, 0.8395, 0.8172], ["Mg", 0.4099, 0.9121, 0.6733], ["Mg", 0.5282, 0.3549, 0.6387], ["O", 0.8919, 0.0241, 0.905], ["O", 0.7951, 0.6651, 0.2304], ["Be", 0.594, 0.2725, 0.459], ["O", 0.398, 0.7086, 0.286], ["Be", 0.6988, 0.5947, 0.3109], ["Be", 0.1548, 0.487, 0.6598], ["Be", 0.2292, 0.5956, 0.8607], ["O", 0.8541, 0.8557, 0.3417], ["Be", 0.9844, 0.3805, 0.8217], ["N", 0.2343, 0.4105, 0.0808], ["O", 0.4522, 0.2762, 0.4944]]}, "structure_after_r2scan": {"lattice_angstrom": [[11.321, -0.085, -0.024], [-0.085, 11.3, -0.071], [-0.024, -0.071, 11.28]], "sites_fractional": [["Be", 0.5483, 0.4188, 0.2974], ["Mg", 0.9523, 0.5711, 0.6048], ["O", 0.3073, 0.082, 0.0533], ["O", 0.4521, 0.2734, 0.0025], ["O", 0.5201, 0.7706, 0.6514], ["O", 0.5067, 0.0302, 0.2042], ["O", 0.3247, 0.6387, 0.5226], ["O", 0.2127, 0.5863, 0.3344], ["Be", 0.4533, 0.105, 0.7635], ["Mg", 0.3819, 0.7329, 0.9787], ["O", 0.156, 0.632, 0.9778], ["Be", 0.7299, 0.7679, 0.1392], ["O", 0.2271, 0.317, 0.4231], ["Mg", 0.6086, 0.1311, 0.2963], ["O", 0.259, 0.8487, 0.9521], ["O", 0.9257, 0.4883, 0.7597], ["O", 0.2771, 0.4333, 0.653], ["Mg", 0.8797, 0.4862, 0.2394], ["Be", 0.1973, 0.9261, 0.3911], ["Be", 0.8875, 0.7275, 0.3034], ["Mg", 0.3223, 0.5297, 0.21], ["O", 0.0545, 0.8328, 0.0747], ["Mg", 0.8969, 0.9343, 0.5003], ["O", 0.636, 0.6695, 0.4232], ["Be", 0.3168, 0.8133, 0.2897], ["O", 0.7815, 0.6249, 0.6129], ["O", 0.7353, 0.3218, 0.7991], ["N", 0.2257, 0.8401, 0.6573], ["Be", 0.3553, 0.9511, 0.9662], ["Mg", 0.6627, 0.0323, 0.6143], ["Be", 0.1263, 0.1893, 0.7974], ["Be", 0.4642, 0.1407, 0.5164], ["Be", 0.0003, 0.0947, 0.947], ["N", 0.4883, 0.9023, 0.0047], ["Be", 0.7336, 0.601, 0.4922], ["Be", 0.7493, 0.726, 0.904], ["O", 0.4177, 0.4381, 0.3305], ["N", 0.6369, 0.3105, 0.3278], ["O", 0.9842, 0.9466, 0.6569], ["N", 0.2407, 0.2579, 0.8724], ["Mg", 0.8031, 0.199, 0.4837], ["Be", 0.7477, 0.3872, 0.4224], ["O", 0.6202, 0.8265, 0.2144], ["O", 0.8677, 0.3232, 0.369], ["Be", 0.2769, 0.7658, 0.5514], ["Mg", 0.8091, 0.0669, 0.0644], ["Be", 0.1263, 0.3736, 0.1778], ["Be", 0.3714, 0.515, 0.7144], ["Be", 0.5405, 0.9109, 0.1395], ["Mg", 0.6979, 0.778, 0.6576], ["O", 0.0625, 0.4276, 0.9289], ["Mg", 0.9158, 0.8798, 0.8093], ["O", 0.8842, 0.718, 0.943], ["O", 0.9938, 0.2453, 0.7811], ["Be", 0.6709, 0.4402, 0.1184], ["Be", 0.902, 0.0996, 0.3131], ["O", 0.1193, 0.07, 0.8841], ["Be", 0.2502, 0.115, 0.9235], ["Be", 0.0345, 0.1519, 0.1658], ["Be", 0.0875, 0.8732, 0.597], ["O", 0.2291, 0.8983, 0.2324], ["Be", 0.1374, 0.7778, 0.9702], ["O", 0.0749, 0.4628, 0.5466], ["Be", 0.8969, 0.9203, 0.2266], ["Mg", 0.3158, 0.2558, 0.11], ["N", 0.2038, 0.0701, 0.4048], ["Mg", 0.6066, 0.2897, 0.9113], ["O", 0.7938, 0.1455, 0.6581], ["O", 0.4978, 0.5212, 0.6517], ["Mg", 0.7556, 0.4913, 0.7373], ["N", 0.3689, 0.5838, 0.8436], ["O", 0.6771, 0.6104, 0.8353], ["N", 0.0466, 0.4905, 0.1859], ["Mg", 0.187, 0.9276, 0.8092], ["Be", 0.0612, 0.0466, 0.3838], ["Be", 0.1211, 0.5109, 0.0541], ["Be", 0.7387, 0.2721, 0.6726], ["Be", 0.6476, 0.5797, 0.9643], ["O", 0.0698, 0.7905, 0.8315], ["O", 0.7306, 0.8972, 0.5376], ["Mg", 0.4168, 0.4707, 0.9863], ["Be", 0.2399, 0.0898, 0.5463], ["O", 0.3469, 0.0339, 0.839], ["Mg", 0.0037, 0.6075, 0.8746], ["O", 0.001, 0.6736, 0.3486], ["Mg", 0.5318, 0.6737, 0.182], ["Be", 0.3695, 0.3134, 0.3776], ["Mg", 0.2476, 0.4789, 0.4749], ["Be", 0.0453, 0.7503, 0.4529], ["O", 0.2816, 0.8217, 0.4246], ["O", 0.1649, 0.1513, 0.6509], ["Mg", 0.4995, 0.0989, 0.0386], ["O", 0.665, 0.1176, 0.9651], ["O", 0.5958, 0.1151, 0.4739], ["Mg", 0.6817, 0.8351, 0.3799], ["Be", 0.0873, 0.585, 0.2837], ["Be", 0.3068, 0.6725, 0.3895], ["Mg", 0.2979, 0.2648, 0.6835], ["O", 0.0372, 0.7244, 0.5864], ["O", 0.7829, 0.5199, 0.3961], ["O", 0.0704, 0.8868, 0.4483], ["Mg", 0.9891, 0.1215, 0.6364], ["O", 0.6701, 0.6967, 0.0317], ["Be", 0.1289, 0.7323, 0.7123], ["Mg", 0.8255, 0.1719, 0.8371], ["O", 0.35, 0.2134, 0.274], ["Mg", 0.6214, 0.9491, 0.8835], ["Be", 0.7679, 0.2841, 0.2567], ["O", 0.6039, 0.4562, 0.9977], ["Be", 0.8912, 0.3011, 0.0771], ["N", 0.4667, 0.2497, 0.7663], ["O", 0.1128, 0.2446, 0.2381], ["O", 0.5492, 0.0109, 0.7374], ["Be", 0.3841, 0.2618, 0.8798], ["Mg", 0.0432, 0.3219, 0.4211], ["O", 0.144, 0.5946, 0.7472], ["O", 0.4113, 0.6074, 0.0864], ["O", 0.3738, 0.0699, 0.5855], ["N", 0.9594, 0.1876, 0.0506], ["Mg", 0.5204, 0.6472, 0.7718], ["Be", 0.1781, 0.3563, 0.955], ["N", 0.6952, 0.3388, 0.5567], ["Be", 0.2195, 0.2036, 0.3392], ["O", 0.8293, 0.8775, 0.1123], ["Mg", 0.4958, 0.6449, 0.5281], ["Be", 0.1033, 0.9174, 0.1722], ["Be", 0.9252, 0.8059, 0.0393], ["N", 0.9485, 0.1089, 0.4502], ["N", 0.7879, 0.3657, 0.1351], ["O", 0.7807, 0.1257, 0.2516], ["Mg", 0.3308, 0.0464, 0.2301], ["N", 0.0069, 0.0195, 0.2353], ["O", 0.6129, 0.5208, 0.2249], ["O", 0.7379, 0.8376, 0.8164], ["Mg", 0.4081, 0.9115, 0.6766], ["Mg", 0.5299, 0.3572, 0.6399], ["O", 0.8905, 0.0247, 0.9025], ["O", 0.7934, 0.6653, 0.2282], ["Be", 0.5946, 0.2731, 0.4599], ["O", 0.4003, 0.71, 0.2922], ["Be", 0.7, 0.5933, 0.3096], ["Be", 0.1533, 0.4879, 0.6592], ["Be", 0.2293, 0.5973, 0.8601], ["O", 0.8556, 0.8554, 0.3404], ["Be", 0.9871, 0.3805, 0.8202], ["N", 0.2357, 0.4096, 0.0821], ["O", 0.4537, 0.2768, 0.4952]]}, "run_times": ["r²SCAN and HSE06 on the channel in our DFT code, 2 runs (3 to 12 atoms): 8 to 30 s each on 16 vCPUs (AMD EPYC, Intel Xeon).", "melt, quench and vibrations of the glass with PET-MAD, 6 runs (147 atoms): 3,149 to 3,360 s each on 4 vCPUs (AMD EPYC).", "r²SCAN relaxation of the glass in our DFT code, 6 runs (147 atoms): 102 to 812 s each on 16 vCPUs (AMD EPYC, Intel Xeon).", "levels of the glass in our DFT code, once with HSE06 and twice with dielectric-dependent PBE0, 6 runs (147 atoms): 258 to 689 s each on 16 vCPUs (AMD EPYC, Intel Xeon).", "melt and quench of the film with PET-MAD, 16 runs (174 atoms): 2,611 to 4,003 s each on 4 vCPUs (AMD EPYC).", "relaxation of the sheet on the film with PET-MAD and D3, 16 runs (210 atoms): 623 to 987 s each on 4 vCPUs (AMD EPYC).", "r²SCAN+rVV10 relaxation of the stack in our DFT code, 16 runs (210 atoms): 82 to 425 s each on 16 vCPUs (AMD EPYC, Intel Xeon)."]}